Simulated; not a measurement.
{"formula": "LaNi4Rh", "space_group": "Cmmm", "property": "magnetic moments under pressure", "method": {"name": "r²SCAN, from cells of slightly less and more volume with the shape and atoms relaxed, at 0 K", "program": "dft", "known_error": "In our tests of r²SCAN on three strongly magnetic metals, the net moment's fall with pressure was within 12% of the measured one in two of them, but three times too small in YFe₂, and in 29 crystals whose d ln m/d ln V was 1 or more, another meta-GGA found no magnetic order in half, and typically differed by a factor of two in the rest."}, "notes": ["The remaining notes are on the crystal's structure and ground state.", "r²SCAN can give a metal moments that are too large, or that the real one lacks, and can choose the wrong order."], "structure": {"cell": {"a": 4.885, "b": 9.048, "c": 3.984}, "sites": [["La", "2a", 0, 0, 0], ["Ni", "4f", 0.25, 0.25, 0.5], ["Ni", "4i", 0, 0.3186, 0], ["Rh", "2c", 0.5, 0, 0.5]], "relaxed_in": "r²SCAN", "starting_structure": "a calculated one from the Materials Project"}, "values": {"log_moment_slope_with_log_volume": 1.75, "hydrostatic_bulk_modulus_GPa": 152}, "ground_state": {"method": "r²SCAN", "program": "dft", "energy_above_hull_meV_per_atom": 6, "magnetic_order": "ferromagnetic"}, "notes_on_the_results": {"notes": ["With 2% less and more volume (steps of 0.02 in ln V), and the shape and atoms relaxed, in the same magnetic order, the pressure changes by +3.17 and −2.90 GPa, which is a bulk modulus of 152 GPa. Each 1% of volume changes a by 0.37%, b by 0.35% and c by 0.28%.", "The integral of the spin density's size, which is 0.52 μB per atom, changes by −3.76% when squeezed and by +3.22% when stretched, so d ln m/d ln V is 1.75. The net moment changes by −0.073 and +0.060 μB per formula unit."]}, "run_times": {"this_property": ["r²SCAN relaxation in a fixed cell, 6 runs (6 atoms, 960 k-points, spin-polarised): from 17 s to 24 s (both of those: 3 steps) on 16 vCPUs (AMD EPYC), summing to 2.0 min."]}}